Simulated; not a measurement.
{"formula": "C8H4Br6", "space_group": "P2_1/c", "property": "Bader charges", "method": {"name": "r²SCAN+rVV10, with Bader's analysis of the density", "program": "our DFT code", "known_error": "In our tests on over 100 crystals, our DFT code's and VASP's mean charges of an element differed by 0.01 e in the median, and by about 0.3 e at most, in perchlorates, where our DFT code's match a calculation with all the electrons."}, "notes": ["A Bader charge is not an oxidation state: in a salt it's usually smaller, and in an alloy it also counts how the atoms share the space.", "Our own script averages the atoms' charges, and gives any maximum of the density on a bond between two like atoms of a non-metal or metalloid to those atoms.", "The remaining notes are on the crystal's structure and ground state.", "In a crystal of molecules, the gap in r²SCAN+rVV10 was typically 35 to 45% narrower than by G₀W₀ in our tests."], "structure": {"cell": {"a": 6.263, "b": 9.756, "c": 11.205, "beta": 119.5}, "sites": [["C", "4e", 0.0505, 0.0981, 0.1023], ["C", "4e", 0.1146, 0.2049, 0.2113], ["C", "4e", 0.1863, 0.5472, 0.4775], ["C", "4e", 0.2353, 0.0499, 0.078], ["H", "4e", 0.3341, 0.5839, 0.4624], ["H", "4e", 0.4207, 0.088, 0.1389], ["Br", "4e", 0.1479, 0.7515, 0.7491], ["Br", "4e", 0.204, 0.1231, 0.6548], ["Br", "4e", 0.4005, 0.1449, 0.3847]], "relaxed_in": "r²SCAN+rVV10", "starting_structure": "a measured one from the Crystallography Open Database"}, "values": {"mean_charges_e": {"C": -0.01, "H": 0.08, "Br": -0.04}, "mean_basin_volumes_Å3": {"C": 9.6, "H": 5.4, "Br": 33.2}}, "ground_state": {"method": "r²SCAN+rVV10", "program": "our DFT code", "energy_above_hull_meV_per_atom": 214, "magnetic_order": "none"}, "run_times": {"this_property": ["Our DFT code, r²SCAN+rVV10 single point with Bader charges (36 atoms, 60 k-points): 21 s on 16 vCPUs (Intel Xeon)."]}}